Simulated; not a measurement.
{"formula": "Na2MgSi5O12", "space_group": "P2/c", "property": "point defect", "of": {"defect": "interstitial H"}, "method": {"name": "r²SCAN supercell at one k-point, searched from several starting structures in PBEsol, corrected for its size, and set against HSE06's band edges", "program": "VASP 6.6.1, with our DFT code for the band edges and the permittivity, and pydefect 0.10.1 for the correction", "known_error": "Hydrogen's levels were 0.07 eV from measured ones on average in eight semiconductors, though in wide gaps it came out deep where a shallow state is also seen; formation energies were 0.5 eV off for Schottky and Frenkel pairs, nearly all in halides, and a like calculation of neutral oxygen vacancies was 0.8 eV off."}, "notes": ["Charges from +1 to −1 were calculated, in a supercell of 120 atoms whose images lie 10.1 Å apart. There, at one mean-value k-point, away from Γ, VASP relaxed eleven defect structures with PBEsol, and then, with r²SCAN, the best at each charge that the defect held. A relaxation stops, often at its first step in the second functional, once it is predicted to gain under 4 meV more in the first or 8 meV in the second, and that gain is counted. One that runs out of steps may have up to 50 meV left. The size correction (after Kumagai and Oba) uses a static permittivity of 6.5 to 7.7 by axis.", "Only its likeliest places were calculated, so a lower one may have been missed. Only the nearest neighbours are listed, so longer bonds may be left out. HSE06 often makes so wide a gap too narrow, by a few tenths of an eV or, in the widest, by over 2 eV, so levels may lie further from one edge or both than is given, and one just inside the true gap may be missed. The edges' error also passes into the formation energies of charged states, and of those with a shallow or localised carrier.", "The remaining notes are on the crystal's structure and ground state.", "The gap in r²SCAN is typically 20 to 30% too narrow, by our tests."], "values": {"host_band_gap_eV": 7.0, "stable_charges": [1, -1], "transition_levels": [{"charges": "+1/-1", "above_valence_band_eV": 4.74, "below_conduction_band_eV": 2.27}], "formation_energy_with_fermi_level_at_valence_band_top_eV": {"+1": -2.2, "-1": 7.27}, "formation_energy_with_fermi_level_in_mid_gap_eV": 1.3, "growth_for_these_energies": {"favours_the_defect": "most", "chemical_potentials_from_elements_at_0_K_eV": {"H": -0.71}, "in_equilibrium_with": ["H₂ gas at 1000 K and 1 bar"]}}, "structure": {"cell": {"a": 5.272, "b": 8.629, "c": 9.236, "beta": 104.62}, "sites": [["Na", "2e", 0, 0.052, 0.25], ["Na", "2f", 0.5, 0.4571, 0.25], ["Mg", "2e", 0, 0.6553, 0.25], ["Si", "2f", 0.5, 0.8469, 0.25], ["Si", "4g", 0.1989, 0.3351, 0.4628], ["Si", "4g", 0.3182, 0.1515, 0.0448], ["O", "4g", 0.0854, 0.2472, 0.0924], ["O", "4g", 0.1929, 0.4942, 0.9018], ["O", "4g", 0.2606, 0.1558, 0.8621], ["O", "4g", 0.3004, 0.307, 0.6439], ["O", "4g", 0.3168, 0.0151, 0.6243], ["O", "4g", 0.3994, 0.2336, 0.3872]], "relaxed_in": "r²SCAN", "starting_structure": "a measured one from the Crystallography Open Database"}, "ground_state": {"method": "r²SCAN", "program": "our DFT code", "energy_above_hull_meV_per_atom": 13, "magnetic_order": "none"}, "notes_on_the_results": {"notes": ["Aligned by the mean electrostatic potential, HSE06's valence-band top lies 0.86 eV below r²SCAN's, and its conduction-band bottom 0.22 eV above r²SCAN's, whose gap is 5.92 eV with the supercell's settings. Unless it is said below, a deep level stays put while those edges move, so its depth changes by that edge's shift.", "The level (+1/−1) takes more than one electron at once (negative U), and there the charge 0 lies 1.16 eV higher.", "At a charge of +1, it has 1 O at 0.99 Å. At a charge of −1, it has 2 Si at 1.57 to 1.69 Å.", "With the Fermi level at the valence-band top, the formation energy is 3.70 eV at a charge of 0. By these runs that charge is never stable.", "H₂ is taken as no richer than at 1000 K and 1 bar, and all else is at 0 K. Steam and hydrogen's other gaseous compounds are counted only as solids at 0 K, so in a crystal that hydrogen reduces easily the true formation energy is higher. With the Fermi level less than 2.20 eV above the valence-band top its energy is below zero, so it would form until it had pushed the Fermi level back."]}, "run_times": {"this_property": ["Our DFT code, r²SCAN single point (40 atoms, 24 k-points): 16 s on 4 vCPUs (AMD EPYC).", "Our DFT code, HSE06 single point with band energies (40 atoms, 16 k-points, bands at 1 k-point): 2.4 min on 16 vCPUs (Intel Xeon).", "Our DFT code, r²SCAN single point with band energies (40 atoms, 54 k-points, bands at 4 k-points): 10 s on 16 vCPUs (Intel Xeon).", "Our DFT code, r²SCAN DFPT Γ-point phonons, permittivity and Born charges with their ground state (40 atoms, 24 k-points, further k-points of its own for the field's response): 1.7 min on 16 vCPUs (AMD EPYC).", "pydefect, finite-size charge corrections, 11 runs: 3 to 4 s each on 4 vCPUs (AMD EPYC), summing to 34 s.", "Its runs, timed or not, include those on the perfect crystal, and any on an element, but not those behind its hull of competing phases."]}}